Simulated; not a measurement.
{"formula": "Sr2MgRhO6", "space_group": "I4/m", "property": "Bader charges", "method": {"name": "r²SCAN, with Bader's analysis of the density", "program": "our DFT code", "known_error": "In our tests on over 100 crystals, our DFT code's and VASP's mean charges of an element differed by 0.01 e in the median, and by about 0.3 e at most, in perchlorates, where our DFT code's match a calculation with all the electrons."}, "notes": ["A Bader charge is not an oxidation state: in a salt it's usually smaller, and in an alloy it also counts how the atoms share the space.", "Our own script averages the atoms' charges, and gives any maximum of the density on a bond between two like atoms of a non-metal or metalloid to those atoms.", "The remaining notes are on the crystal's structure and ground state.", "r²SCAN can choose the wrong magnetic order, or give one to a crystal that really has none."], "caution": "The crystal's structure or ground state is in some doubt; see the notes after the results.", "values": {"mean_charges_e": {"Sr": 1.64, "Mg": 1.76, "Rh": 2.01, "O": -1.17}, "mean_basin_volumes_Å3": {"Sr": 15.7, "Mg": 4.4, "Rh": 9.2, "O": 12.7}}, "structure": {"cell": {"a": 5.534, "c": 7.922}, "sites": [["Sr", "4d", 0, 0.5, 0.25], ["Mg", "2a", 0, 0, 0], ["Rh", "2b", 0, 0, 0.5], ["O", "4e", 0, 0, 0.2576], ["O", "8h", 0.2241, 0.2914, 0]], "relaxed_in": "r²SCAN", "starting_structure": "a calculated one from the Alexandria database"}, "ground_state": {"method": "r²SCAN", "program": "our DFT code", "energy_above_hull_meV_per_atom": 0, "magnetic_order": "antiferromagnetic"}, "notes_on_the_results": {"notes": ["The remaining notes are on the crystal's structure and ground state.", "Without a U, the gap in r²SCAN of a compound with moments on an open d shell can be several times too narrow.", "The ground state leaves out spin–orbit coupling, which is strong on Rh, and can change or remove the moments, and with them the order and any gap."]}, "run_times": {"this_property": ["Our DFT code, r²SCAN single point with Bader charges (20 atoms, 150 k-points, spin-polarised): 19 s on 16 vCPUs (AMD EPYC)."]}}